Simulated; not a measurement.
{"step": "Ni(CH2CHCH2)(Cp)* → Ni(CH2CHCH)(Cp)* + H*", "covered_by": "Ni*, 21 in the cell, or 22.4 a nm²", "abbreviations": {"Cp": "cyclopentadienyl, C5H5"}, "face": "NiAl(110)", "about": "Part of a network of reactions for the thermal atomic layer deposition of NiAl on itself. The slab was cut from the crystal at rev-vdW-DF2's lattice (a = 2.881 Å), and is 6.2 Å thick, with its lowest 50% of atoms held and Al and Ni outermost. In rev-vdW-DF2 it had the lowest surface energy of 8 endings of 5 low-index faces that aren't polar, each in its smallest cell, at chemical potentials midway between those of the film's equilibria with its two neighbouring solids. In rev-vdW-DF2's tests of this slab with Cl, CO and an adatom, a finer k-mesh than the energies' moved an energy of adsorption by up to 0.02 eV (1.2%), a wider cell (where the site was the same) by 0.01 eV (1.1%), and more held layers by 0.04 eV (2.9%), where the percentages are of those energies' mean size.", "method": "Plane-wave PAW DFT in our DFT code. rev-vdW-DF2 made the structures and vibrations, from starts that learned potentials proposed, and r²SCAN+rVV10, optB88-vdW and RPBE are single points on those structures. optB88-vdW is close kin to rev-vdW-DF2, so their agreement shows little. RPBE has no dispersion, so it binds large fragments too weakly, to the slab and to each other. A star marks what is adsorbed. Energies are electronic, with no zero-point energy unless they say so. PET-MAD ran with D3 dispersion. The slab is Al32Ni32, with its lowest 32 atoms held, in a cell of 0.94 nm² by 25 Å, with a dipole correction. Its k-mesh is 2×2 shifted for structures and 3×3 for energies, which are extrapolated from a Gaussian smearing of 0.2 eV. Each energy had a search for lower electronic states. rev-vdW-DF2's also tested for a magnet, and the other methods have spin only where it found one. In a bond or a structure the slab's atoms are marked (s) and the layer's (l), and z is from the slab's highest atom under the layer alone. Atoms count as bonded within 1.22 times the sum of their covalent radii plus 0.1 Å, and hollows of different stacking aren't told apart. Wavenumbers are with the slab held still, so by the reduced mass the stretch of a bond to one of its atoms is too low, by up to about half where that atom is much the lighter. The layer is held still too, so the stretch of a heavy atom's bond to one of its light atoms can be several times too low. The layer serves as the surface. Its atoms stay near their places in the lowest arrangement found in which all touch the slab, and none of the slab's moves by over about 1.8 Å. Each energy is taken against that layer alone. Whatever the equation names is added to the whole layer. Whether such a layer would form, or last at a process's temperature, isn't tested here. Each reactant and product is at its lowest found, in a cell of its own with the whole layer. But Ni(CH2CHCH2)(Cp)* was sought by landing the free molecule, so a lower form may lie behind a barrier. A path may pass through such a form, and the values still count from the given one.", "the_layer_alone_in_rev-vdW-DF2": {"copies_by_their_bonds": {"Ni to 1 Al and 1 Ni": 8, "Ni to 2 Al and 1 Ni": 6, "Ni to 1 Al": 4, "Ni to 2 Al and 2 Ni": 2, "Ni to 1 Ni": 1}, "contacts_of_bonding_length_between_copies": {"Ni–Ni": 63}}, "search": "The learned potential PET-MAD began 18 scans and 40 guesses with the bonds half made, and refined the lowest. DFT tried 2 of its lowest paths, and a lower one may exist. Moves between sites are taken to be faster than the step.", "known_errors": ["Against 15 barriers of small molecules on Ru, Rh, Ir and NiAl, derived from measurements (three are those of functionals that match molecular beams, one of them RPBE), the mean absolute error was 0.41 eV (46% of the mean size) in rev-vdW-DF2, 0.50 (55%) in r²SCAN+rVV10, 0.35 (39%) in optB88-vdW and 0.16 (18%) in RPBE. On average rev-vdW-DF2 put the 7 from the gas 0.56 eV (77%) too low, the 5 splittings on the surface 0.29 eV (31%) too low and the 3 recombinations 0.28 eV (22%) too high. In rev-vdW-DF2, 29 differences between them of over 0.2 eV (0.87 on average) were 58% off, and 86% had the right sign. So rev-vdW-DF2 missed our pass mark (0.2 eV and 25%, with differences under 50% off and 85% right in sign). RPBE met it. Trends between faces are barely tested. No measured case had a halogen, a precursor or a large ligand, or was on Mo or a silicide.", "In all 26 whole reactions that were checked against tabulated enthalpies (of metal halides, carbonyls and RuO₄), all four methods put the way from the gaseous precursor to the film too far uphill, by a mean 1.6 to 1.9 eV a molecule (47% to 57% of the mean size). Their spread doesn't show this error, and how it's shared among the steps is unknown.", "That check is of clean faces. Among spectators only two values were checked, water's binding among O on Ru and CO's barrier to burning among O on Rh (with 0.44 of a layer, against the measured 0.5), and the mean absolute error was 0.18 eV (20% of the mean size) in rev-vdW-DF2, 0.33 (37%) in r²SCAN+rVV10, 0.18 (21%) in optB88-vdW and 0.27 (30%) in RPBE. These are too few for a pass.", "A lower arrangement may exist. A fragment that is no step's reactant has seldom had such a start.", "Of 161 random states and tops on covered faces, a search twice as long from another seed found one lower by over 0.1 eV for 29 (18%), by 1.12 eV at most, and only a higher one for 25. It found one for 1 of the 2 that had none.", "In 14 random cases with no spin in the narrower cells, VASP's r²SCAN+rVV10 gave the saddles' heights over their two ends within 0.008 eV of this program's on average (1.0% of their mean size), and 0.04 eV at worst."], "outcome": "On the lowest proposed path DFT couldn't converge this step's saddle, so the barrier is only an estimate, which may be too high or too low. The top is no stationary point: DFT relaxed it with its reacting coordinates held where PET-MAD's path was highest, and with springs on any other bond within the adsorbate that was about to part. ", "top_above_the_reactants_eV": {"clean": {"rev-vdW-DF2": 0.97, "r²SCAN+rVV10": 0.89, "optB88-vdW": 1.06, "RPBE": 1.39}}, "top_above_the_free_molecule_eV": {"clean": {"rev-vdW-DF2": 0.36, "r²SCAN+rVV10": 0.23, "optB88-vdW": 0.37, "RPBE": 1.57}}, "in_rev-vdW-DF2": {"apart": {"Ni(CH2CHCH2)(Cp)*": "Ni to 7 Ni; C to 1 Ni (×7)", "H*": "H to 3 Ni"}, "at_the_top": {"bonds_to_the_slab_Å": {"Ni1–Ni(l)": [2.41, 2.45, 2.46, 2.52, 2.69], "C2–Ni(l)": [1.94], "H3–Ni(l)": [1.6], "C5–Ni(l)": [2.06], "C7–Ni(l)": [2.0], "C10–Ni(l)": [1.99], "C16–Ni(l)": [2.05], "C18–Ni(l)": [2.05]}, "own_bonds_Å": {"Ni1–C2": 1.96, "C2–C5": 1.49, "C5–C7": 1.41, "Ni1–C12": 2.07, "C10–C12": 1.47, "Ni1–C14": 2.12, "C12–C14": 1.43, "C14–C16": 1.46, "C10–C18": 1.47, "C16–C18": 1.43}, "bader_charge_e": -0.36, "bader_charges_e": {"Ni1": 0.31, "C2": -0.27, "C5": -0.1, "C7": -0.13, "C10": -0.14, "C12": -0.11, "C14": -0.1, "C16": -0.11, "C18": -0.11}, "work_function_eV": {"the_layer_alone": 5.3, "with_it": 4.08}, "moment_of_the_cell_μB": {"the_layer_alone": 1.29, "with_it": 2.88}, "wavenumbers_cm-1": "886i 73 79 85 104 128 162 171 196 292 314 334 349 357 399 477 550 571 583 656 708 717 735 743 772 774 828 838 849 872 904 911 933 950 1003 1021 1029 1042 1131 1207 1223 1263 1299 1342 1344 1377 1440 1510 2914 2984 3009 3041 3092 3094 3099 3110 3116"}}, "notes": ["Ni(CH2CHCH2)(Cp)* is bound differently on the clean face (no bond to the slab), so the two faces' values are of unlike states.", "The two faces' tops are bound in unlike ways, so their difference includes a change of path."], "doubts": ["Some of these results are doubtful; see the notes after them."], "notes_on_the_results": {"doubts": ["Ni(CH2CHCH2)(Cp)* moves an atom of the slab or the layer by 1.53 Å, so it doesn't simply lie on the face as that was cut.", "Ni(CH2CHCH2)(Cp)* has a moment in r²SCAN+rVV10 that differs from rev-vdW-DF2's by over 2 μB, so that energy may include the slab's own magnetism.", "Ni(CH2CHCH2)(Cp)* has a ring that lies on the surface, and holds its Ni by only one carbon, so it's well on the way to splitting.", "In rev-vdW-DF2 1 of 6 starts of Ni(CH2CHCH2)(Cp)* didn't stay as they were. The lowest of those became Ni(Cp)* + CH2CHCH2*, 0.32 eV below the given state, which may be short-lived.", "H* has a moment in r²SCAN+rVV10 that differs from rev-vdW-DF2's by over 2 μB, so that energy may include the slab's own magnetism.", "The top moves an atom of the slab or the layer by 1.2 Å, so it doesn't simply lie on the face as that was cut.", "The top has a moment in r²SCAN+rVV10 that differs from rev-vdW-DF2's by over 2 μB, so that energy may include the slab's own magnetism.", "The layer alone has a moment in r²SCAN+rVV10 and RPBE that differs from rev-vdW-DF2's by over 2 μB, so that energy may include the slab's own magnetism.", "The layer alone had the program's warning on its electronic state: unconfirmed state."]}, "run_times": ["a search for a fragment's layers with the learned potential PET-MAD (86 atoms): 1,406 s on 16 vCPUs (AMD EPYC).", "anneals by molecular dynamics, and relaxations with a learned potential, and not DFT (85 atoms): 86 s on one shared H100.", "relaxations with a learned potential, and not DFT (85 atoms): 1 s on one shared H100.", "rev-vdW-DF2 relaxation of a slab in our DFT code, 5 runs (85 atoms): 142 to 207 s each on 16 vCPUs (AMD EPYC, Intel Xeon).", "rev-vdW-DF2 single point on a slab in our DFT code, with a search for lower electronic states, 4 runs (85 to 104 atoms): 182 to 1,951 s each on 16 vCPUs (AMD EPYC, Intel Xeon).", "a search for a fragment's poses with the learned potential PET-MAD (104 atoms): 1,087 s on 16 vCPUs (AMD EPYC).", "a search for a step's saddles with the learned potential PET-MAD (104 atoms): 1,642 s on 16 vCPUs (AMD EPYC).", "rev-vdW-DF2 search for a saddle and its ends in our DFT code, with the learned potential PET-MAD choosing the steps (104 atoms): 1,815 s on 16 vCPUs (AMD EPYC).", "r²SCAN+rVV10 single point on a slab in our DFT code, with a search for lower electronic states (85 atoms): 1,963 s on 16 vCPUs (Intel Xeon).", "optB88-vdW single point on a slab in our DFT code, with a search for lower electronic states (85 atoms): 643 s on 16 vCPUs (AMD EPYC).", "RPBE single point on a slab in our DFT code, with a search for lower electronic states (85 atoms): 316 s on 16 vCPUs (AMD EPYC).", "r²SCAN+rVV10 single point on a slab in our DFT code, with a search for lower electronic states (104 atoms): 363 s on 32 vCPUs (AMD EPYC).", "optB88-vdW single point on a slab in our DFT code, with a search for lower electronic states (104 atoms): 362 s on 32 vCPUs (Intel Xeon).", "RPBE single point on a slab in our DFT code, with a search for lower electronic states (104 atoms): 114 s on 32 vCPUs (AMD EPYC).", "rev-vdW-DF2 force constants of an adsorbate by finite differences in our DFT code, 4 runs (104 atoms): 315 to 566 s each on 16 vCPUs (AMD EPYC, Intel Xeon)."]}